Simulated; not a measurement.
{"material": "TaPt₂ on Si(001)", "family": "metallic compounds on silicon and germanium", "design": {"semiconductor": "Si", "face": "(001)", "contact": "TaPt2"}, "name": "TaPt₂ on Si(001)", "semiconductor": "Si", "semiconductor_face": "(001)", "contact": "TaPt2", "contact_structure": "relaxed from COD 1523693", "contact_space_group": "Cmcm", "spin": "none, so any magnetic order is left out", "terminating_element": null, "segregated_element": null, "method": "Periodic cells of alternating semiconductor and contact, each with two interfaces and its own orientation of the contact, which takes the strain. The learned potential PET-MAD chose each cell's endings and arrangement. Our DFT code then relaxed all but the semiconductor's middle in r²SCAN (PAW, 480 eV). A barrier joins r²SCAN's Fermi level to the bulk's HSE06 band edges through the electrostatic potential in that middle, with spin–orbit coupling in the valence edge. It and the interface energy are means of the cell's two interfaces. The interface energy is against the bulk semiconductor and the strained contact, whose strain energy is the learned potential's, at the chemical potentials given, which are in the middle of any range that is left free, and against the pure element for any added atoms. That with no reservoir has each cell at the potentials that favour it least, of those that the two crystals allow. A relaxation has settled once its forces are under 0.12 eV/Å and the next step promises under 0.03 eV, or once they are under 0.35 eV/Å and two steps have gained under 0.03 eV.", "check_against_measurements": {"summary": "This method failed its comparison with measurements on such contacts. Against published barriers of 12 compound contacts on Si and Ge, half of them sputtered nitrides and most with one reading, it was 0.30 eV off (root mean square). The difference between two contacts was 0.36 eV off, which is worse than the 0.26 eV of predicting none, and had the right sign in only 7 of 18 pairs that differ by 0.2 eV or more. Three of the nitrides, including the worst miss, had an amorphous layer at the interface, which the calculation lacks, but it fails without them too. SiGe and interface energies are unchecked. So these values are this method's, and aren't known to be a real contact's.", "properties": {}}, "notes": ["every interface is clean and at 0 K; the search lets the outer 3 to 4 Å of each crystal mix, which for a reactive metal can take up most or all of the contact, as that may be only 11 Å thick", "the search is short and can miss the lowest arrangement, and the barriers have no image lowering or band bending", "the k-mesh is shifted to leave out the zone's centre, so states at a band's very edge aren't sampled; a negative barrier means that the Fermi level lies in the band, and its size is rough", "VASP supplied the band edges' small steps from the k-mesh to the true extrema, and the spin–orbit shift"], "caution": "Some of these results are doubtful; see the notes after them.", "electron_barrier_eV": 0.62, "hole_barrier_eV": 0.5, "hse06_band_gap_eV": 1.12, "interface_energy_J_per_m2": 0.26, "interface_energy_with_no_reservoir_J_per_m2": 1.03, "values_are": "means over the cells", "cells_without_a_result": 0, "barrier_standard_error_eV": 0.1, "barrier_standard_error_is": "from the 0.14 eV by which such a contact's cells usually scatter", "chemical_potentials_against_the_elements_eV": {"Si": 0.0, "Ta": -1.23, "Pt": -0.61}, "cells": [{"contact_face": "(100)", "contact_strains_percent": [2.1, 1.2], "area_angstrom2": 118.4, "formula": "Pt83Si145Ta30", "electron_barrier_eV": 0.63, "hole_barrier_eV": 0.49, "interface_energy_J_per_m2": 0.17, "depth_of_the_deepest_atom_whose_bonding_differs_from_the_bulks_angstrom": 4.0, "k_mesh": [4, 4, 1], "largest_force_eV_per_angstrom": 0.115, "relaxation_settled": true, "thickest_mixed_layer_angstrom": 2.9, "contact_atoms": 113, "contact_atoms_over_3.6_angstrom_from_the_semiconductors": 56, "structure_from_the_learned_potential": {"lattice_angstrom": [[7.693, 7.693, 0.0], [-7.693, 7.693, 0.0], [3.692, 1.574, 39.653]], "species": ["Ta", "Ta", "Ta", "Ta", "Ta", "Ta", "Ta", "Ta", "Ta", "Ta", "Pt", "Pt", "Pt", "Pt", "Pt", "Pt", "Pt", "Pt", "Pt", "Pt", "Si", "Si", "Pt", "Si", "Pt", "Si", "Si", "Pt", "Si", "Si", "Pt", "Pt", "Pt", "Pt", "Pt", "Si", "Pt", "Pt", "Pt", "Pt", "Si", "Si", "Si", "Si", "Si", "Si", "Si", "Si", "Si", "Si", "Si", "Si", "Si", "Si", "Si", "Si", "Si", "Si", "Si", "Si", "Si", "Si", "Si", "Si", "Si", "Si", "Si", "Si", "Si", "Si", "Si", "Si", "Si", "Si", "Si", "Si", "Si", "Si", "Si", "Si", "Si", "Si", "Si", "Si", "Si", "Si", "Si", "Si", "Si", "Si", "Si", "Si", "Si", "Si", "Si", "Si", "Si", "Si", "Si", "Si", "Si", "Si", "Si", "Si", "Si", "Si", "Si", "Si", "Si", "Si", "Si", "Si", "Si", "Si", "Si", "Si", "Si", "Si", "Si", "Si", "Si", "Si", "Si", "Si", "Si", "Si", "Si", "Si", "Si", "Si", "Si", "Si", "Si", "Si", "Si", "Si", "Si", "Si", "Si", "Si", "Si", "Si", "Si", "Si", "Si", "Si", "Si", "Si", "Si", "Si", "Si", "Si", "Si", "Si", "Si", "Si", "Si", "Si", "Si", "Si", "Si", "Si", "Si", "Pt", "Si", "Si", "Si", "Si", "Si", "Pt", "Pt", "Pt", "Pt", "Pt", "Pt", "Si", "Si", "Pt", "Si", "Pt", "Si", "Pt", "Si", "Si", "Si", "Si", "Si", "Pt", "Pt", "Pt", "Pt", "Pt", "Pt", "Pt", "Pt", "Pt", "Pt", "Pt", "Ta", "Ta", "Ta", "Ta", "Ta", "Ta", "Ta", "Ta", "Ta", "Ta", "Pt", "Pt", "Pt", "Pt", "Pt", "Pt", "Pt", "Pt", "Pt", "Pt", "Pt", "Pt", "Pt", "Pt", "Pt", "Pt", "Pt", "Pt", "Pt", "Pt", "Ta", "Ta", "Ta", "Ta", "Ta", "Ta", "Ta", "Ta", "Ta", "Ta", "Pt", "Pt", "Pt", "Pt", "Pt", "Pt", "Pt", "Pt", "Pt", "Pt", "Pt", "Pt", "Pt", "Pt", "Pt", "Pt", "Pt", "Pt", "Pt", "Pt"], "cartesian_positions_angstrom": [[-1.035, 10.726, -15.907], [-2.5, 6.168, -15.844], [2.245, 12.058, -15.751], [2.025, 4.425, -15.8], [5.332, 6.063, -15.802], [0.778, 7.535, -15.767], [-7.19, 7.604, -15.626], [-3.889, 9.132, -15.735], [3.604, 9.059, -15.619], [-0.86, 2.999, -15.539], [-3.306, 11.556, -14.453], [-1.372, 8.196, -14.366], [1.46, 1.999, -14.276], [5.84, 8.481, -14.216], [-0.142, 13.007, -14.257], [0.097, 5.372, -14.189], [0.926, 10.0, -14.173], [2.942, 6.352, -14.21], [-2.843, 4.294, -14.083], [-4.94, 6.396, -14.027], [-1.552, 10.361, -13.294], [-2.738, 6.737, -13.092], [3.481, 9.875, -12.957], [5.298, 5.76, -13.066], [-3.832, 8.954, -13.015], [2.168, 11.869, -12.978], [1.958, 8.028, -12.848], [-0.644, 3.082, -12.664], [-6.138, 7.942, -12.554], [1.192, 4.631, -12.139], [7.011, 7.174, -12.008], [3.581, 4.362, -11.911], [-0.134, 7.872, -11.863], [0.052, 11.51, -11.804], [4.078, 7.44, -11.757], [-2.699, 3.41, -11.615], [1.859, 13.565, -11.331], [1.788, 2.283, -11.261], [-1.93, 5.582, -11.229], [-2.172, 10.088, -11.058], [-0.449, 1.528, -10.839], [0.31, 6.089, -10.426], [3.894, 9.329, -10.322], [0.11, 9.62, -10.294], [-0.258, 13.275, -10.252], [-3.869, 6.512, -10.186], [-3.926, 8.899, -10.156], [3.796, 5.779, -10.111], [2.006, 9.643, -8.917], [1.909, 1.967, -8.91], [5.818, 9.511, -8.949], [1.86, 13.502, -8.884], [-1.885, 5.748, -8.86], [-1.828, 9.619, -8.746], [5.685, 5.684, -8.738], [1.915, 5.877, -8.752], [-5.854, 7.738, -7.54], [1.962, 11.562, -7.548], [-1.905, 3.784, -7.572], [1.91, 3.87, -7.512], [-1.902, 7.659, -7.493], [5.783, 7.665, -7.484], [1.93, 7.787, -7.442], [-1.924, 11.494, -7.378], [-0.015, -0.001, -6.106], [-0.012, 3.838, -6.142], [3.873, 11.533, -6.155], [-3.88, 7.694, -6.163], [-3.878, 11.535, -6.098], [3.861, 7.705, -6.113], [-0.0, 7.703, -6.105], [0.049, 11.538, -6.118], [0.0, 1.923, -4.76], [0.0, 5.77, -4.76], [-3.846, 5.77, -4.76], [-3.846, 9.616, -4.76], [3.846, 5.77, -4.76], [3.846, 9.616, -4.76], [0.0, 9.616, -4.76], [0.0, 13.462, -4.76], [-5.77, 5.77, -3.4], [1.923, 1.923, -3.4], [-1.923, 1.923, -3.4], [-1.923, 5.77, -3.4], [-1.923, 9.616, -3.4], [5.77, 5.77, -3.4], [1.923, 5.77, -3.4], [1.923, 9.616, -3.4], [-5.77, 7.693, -2.04], [1.923, 3.846, -2.04], [-1.923, 3.846, -2.04], [-1.923, 7.693, -2.04], [-1.923, 11.539, -2.04], [5.77, 7.693, -2.04], [1.923, 7.693, -2.04], [1.923, 11.539, -2.04], [3.846, 11.539, -0.68], [-3.846, 7.693, -0.68], [0.0, 0.0, -0.68], [0.0, 3.846, -0.68], [0.0, 7.693, -0.68], [0.0, 11.539, -0.68], [3.846, 3.846, -0.68], [3.846, 7.693, -0.68], [-3.846, 5.77, 0.68], [-3.846, 9.616, 0.68], [0.0, 1.923, 0.68], [0.0, 5.77, 0.68], [0.0, 9.616, 0.68], [0.0, 13.462, 0.68], [3.846, 5.77, 0.68], [3.846, 9.616, 0.68], [-1.923, 1.923, 2.04], [-1.923, 5.77, 2.04], [1.923, 13.462, 2.04], [-5.77, 9.616, 2.04], [1.923, 5.77, 2.04], [1.923, 9.616, 2.04], [-1.923, 9.616, 2.04], [5.77, 5.77, 2.04], [-1.923, 3.846, 3.4], [-1.923, 7.693, 3.4], [-5.77, 7.693, 3.4], [1.923, 3.846, 3.4], [1.923, 7.693, 3.4], [1.923, 11.539, 3.4], [-1.923, 11.539, 3.4], [5.77, 7.693, 3.4], [0.0, 0.0, 4.76], [0.0, 3.846, 4.76], [-3.846, 3.846, 4.76], [-3.846, 7.693, 4.76], [3.846, 3.846, 4.76], [3.846, 7.693, 4.76], [0.0, 7.693, 4.76], [0.0, 11.539, 4.76], [-0.007, 1.936, 6.113], [-0.015, 5.747, 6.15], [-3.829, 5.758, 6.124], [-3.819, 9.622, 6.14], [3.81, 5.752, 6.116], [3.832, 9.633, 6.122], [-0.021, 9.641, 6.144], [0.029, 13.452, 6.096], [1.896, 9.677, 7.471], [1.927, 1.931, 7.443], [5.77, 5.77, 7.401], [1.948, 13.422, 7.462], [-1.933, 1.98, 7.474], [1.91, 5.722, 7.51], [-1.944, 5.646, 7.547], [-1.921, 9.587, 7.574], [1.902, 7.72, 8.734], [-5.786, 7.679, 8.733], [5.809, 7.697, 8.741], [-1.828, 7.562, 8.895], [1.96, 11.561, 8.905], [1.888, 3.786, 8.893], [-1.754, 11.819, 9.062], [-1.954, 3.772, 9.028], [3.851, 7.873, 9.986], [-3.916, 7.806, 10.109], [0.007, 0.054, 10.091], [-2.353, 9.751, 10.088], [0.131, 7.606, 10.253], [0.024, 3.664, 10.326], [3.765, 11.257, 10.381], [0.173, 11.854, 10.416], [3.576, 3.683, 10.53], [4.919, 5.703, 10.692], [0.772, 5.696, 11.562], [0.156, 9.655, 11.647], [-0.024, 13.858, 11.794], [3.362, 9.324, 11.763], [0.047, 1.697, 11.811], [2.97, 6.696, 11.897], [-3.62, 6.401, 11.897], [-4.466, 9.328, 11.958], [-2.152, 9.882, 12.492], [-4.346, 4.343, 12.608], [5.515, 9.448, 12.745], [3.134, 4.463, 12.797], [1.102, 11.512, 12.862], [5.465, 5.722, 13.025], [-0.352, 3.835, 12.918], [0.465, 7.586, 13.018], [-6.181, 7.824, 13.032], [-1.621, 6.043, 13.07], [6.515, 7.751, 14.051], [3.552, 7.004, 14.223], [1.577, 2.444, 14.18], [-4.164, 6.892, 14.169], [1.964, 9.545, 14.141], [-1.288, 8.667, 14.291], [-2.403, 3.567, 14.302], [-2.359, 11.345, 14.341], [0.86, 5.354, 14.363], [0.18, 13.006, 14.385], [2.704, 12.267, 15.594], [2.933, 4.486, 15.742], [4.39, 9.143, 15.657], [-0.162, 10.7, 15.783], [-1.722, 6.095, 15.75], [-3.521, 9.14, 15.75], [-6.422, 7.606, 15.72], [1.139, 7.63, 15.809], [-0.351, 3.032, 15.818], [5.672, 6.019, 15.88], [0.593, 5.214, 17.066], [2.19, 9.914, 16.911], [-2.464, 11.321, 17.073], [-4.021, 6.73, 16.929], [6.715, 8.352, 16.89], [1.949, 2.297, 16.972], [3.375, 6.886, 17.017], [-1.219, 8.436, 17.021], [-2.785, 3.902, 16.983], [0.358, 13.12, 17.04], [-0.437, 2.978, 18.495], [1.095, 7.698, 18.48], [-3.526, 9.128, 18.484], [2.609, 12.256, 18.412], [5.716, 6.118, 18.505], [-1.704, 6.036, 18.492], [-0.119, 10.656, 18.467], [2.93, 4.507, 18.503], [-6.298, 7.628, 18.457], [4.47, 9.147, 18.426], [-2.661, 3.79, 19.819], [-1.164, 8.411, 19.848], [1.948, 2.288, 19.85], [0.397, 13.029, 19.802], [3.441, 6.884, 19.831], [0.543, 5.255, 19.86], [2.107, 9.904, 19.786], [-2.531, 11.405, 19.862], [-4.07, 6.804, 19.801], [6.703, 8.333, 19.814], [-1.663, 6.053, 21.201], [-0.179, 10.602, 21.177], [2.937, 4.539, 21.227], [-6.29, 7.635, 21.169], [4.476, 9.079, 21.152], [-0.423, 3.032, 21.219], [1.06, 7.608, 21.176], [-3.546, 9.178, 21.222], [2.703, 12.298, 21.1], [5.669, 6.089, 21.191], [-2.73, 3.772, 22.675], [-1.228, 8.434, 22.792], [1.904, 2.376, 22.723], [0.334, 13.057, 22.524], [3.393, 6.912, 22.673], [-3.969, 6.808, 22.654], [-2.472, 11.338, 22.668], [0.58, 5.178, 22.804], [6.769, 8.305, 22.671], [2.188, 9.93, 22.561]]}, "structure_relaxed_in_r2scan": {"lattice_angstrom": [[7.693, 7.693, 0.0], [-7.693, 7.693, 0.0], [3.652, 1.401, 39.645]], "species": ["Ta", "Ta", "Ta", "Ta", "Ta", "Ta", "Ta", "Ta", "Ta", "Ta", "Pt", "Pt", "Pt", "Pt", "Pt", "Pt", "Pt", "Pt", "Pt", "Pt", "Si", "Si", "Pt", "Si", "Pt", "Si", "Si", "Pt", "Si", "Si", "Pt", "Pt", "Pt", "Pt", "Pt", "Si", "Pt", "Pt", "Pt", "Pt", "Si", "Si", "Si", "Si", "Si", "Si", "Si", "Si", "Si", "Si", "Si", "Si", "Si", "Si", "Si", "Si", "Si", "Si", "Si", "Si", "Si", "Si", "Si", "Si", "Si", "Si", "Si", "Si", "Si", "Si", "Si", "Si", "Si", "Si", "Si", "Si", "Si", "Si", "Si", "Si", "Si", "Si", "Si", "Si", "Si", "Si", "Si", "Si", "Si", "Si", "Si", "Si", "Si", "Si", "Si", "Si", "Si", "Si", "Si", "Si", "Si", "Si", "Si", "Si", "Si", "Si", "Si", "Si", "Si", "Si", "Si", "Si", "Si", "Si", "Si", "Si", "Si", "Si", "Si", "Si", "Si", "Si", "Si", "Si", "Si", "Si", "Si", "Si", "Si", "Si", "Si", "Si", "Si", "Si", "Si", "Si", "Si", "Si", "Si", "Si", "Si", "Si", "Si", "Si", "Si", "Si", "Si", "Si", "Si", "Si", "Si", "Si", "Si", "Si", "Si", "Si", "Si", "Si", "Si", "Si", "Si", "Si", "Si", "Pt", "Si", "Si", "Si", "Si", "Si", "Pt", "Pt", "Pt", "Pt", "Pt", "Pt", "Si", "Si", "Pt", "Si", "Pt", "Si", "Pt", "Si", "Si", "Si", "Si", "Si", "Pt", "Pt", "Pt", "Pt", "Pt", "Pt", "Pt", "Pt", "Pt", "Pt", "Pt", "Ta", "Ta", "Ta", "Ta", "Ta", "Ta", "Ta", "Ta", "Ta", "Ta", "Pt", "Pt", "Pt", "Pt", "Pt", "Pt", "Pt", "Pt", "Pt", "Pt", "Pt", "Pt", "Pt", "Pt", "Pt", "Pt", "Pt", "Pt", "Pt", "Pt", "Ta", "Ta", "Ta", "Ta", "Ta", "Ta", "Ta", "Ta", "Ta", "Ta", "Pt", "Pt", "Pt", "Pt", "Pt", "Pt", "Pt", "Pt", "Pt", "Pt", "Pt", "Pt", "Pt", "Pt", "Pt", "Pt", "Pt", "Pt", "Pt", "Pt"], "cartesian_positions_angstrom": [[-0.935, 10.815, -15.872], [-2.387, 6.211, -15.741], [2.17, 12.241, -15.746], [2.207, 4.566, -15.767], [5.354, 6.243, -15.808], [0.742, 7.636, -15.713], [-7.073, 7.706, -15.657], [-3.962, 9.273, -15.696], [3.73, 9.224, -15.656], [-0.865, 3.15, -15.568], [-3.164, 11.69, -14.453], [-1.365, 8.36, -14.334], [1.347, 2.116, -14.253], [5.941, 8.648, -14.255], [-0.256, 13.249, -14.293], [0.387, 5.274, -14.16], [1.017, 10.148, -14.202], [3.051, 6.667, -14.284], [-3.042, 4.244, -14.148], [-4.927, 6.472, -13.996], [-1.433, 10.523, -13.239], [-2.696, 6.877, -13.047], [3.529, 9.681, -12.972], [5.233, 5.962, -13.031], [-3.854, 9.042, -13.028], [2.326, 11.836, -12.972], [1.733, 8.038, -12.82], [-0.787, 3.23, -12.651], [-6.109, 8.046, -12.531], [1.145, 4.582, -11.972], [7.068, 7.223, -12.048], [3.562, 4.44, -11.902], [-0.296, 7.82, -11.769], [0.198, 11.497, -11.786], [3.796, 7.342, -11.659], [-2.859, 3.376, -11.574], [1.961, 13.618, -11.378], [1.853, 2.347, -11.19], [-2.028, 5.525, -11.246], [-2.202, 10.155, -11.072], [-0.411, 1.595, -10.898], [0.196, 6.062, -10.323], [3.881, 9.255, -10.26], [0.093, 9.607, -10.288], [-0.204, 13.321, -10.33], [-3.835, 6.598, -10.109], [-3.847, 8.954, -9.985], [3.778, 5.718, -9.989], [2.0, 9.648, -8.919], [1.964, 1.978, -8.844], [5.86, 9.499, -8.972], [1.9, 13.521, -8.898], [-1.81, 5.726, -8.846], [-1.738, 9.644, -8.746], [5.755, 5.691, -8.755], [1.872, 5.852, -8.701], [-5.865, 7.732, -7.526], [1.95, 11.568, -7.563], [-1.91, 3.759, -7.561], [1.894, 3.869, -7.458], [-1.926, 7.667, -7.507], [5.795, 7.666, -7.487], [1.912, 7.794, -7.436], [-1.891, 11.513, -7.381], [-0.018, -0.003, -6.096], [-0.024, 3.833, -6.125], [3.854, 11.533, -6.162], [-3.889, 7.697, -6.164], [-3.857, 11.538, -6.104], [3.861, 7.705, -6.123], [-0.017, 7.703, -6.104], [0.062, 11.545, -6.109], [0.0, 1.923, -4.76], [0.0, 5.77, -4.76], [-3.846, 5.77, -4.76], [-3.846, 9.616, -4.76], [3.846, 5.77, -4.76], [3.846, 9.616, -4.76], [0.0, 9.616, -4.76], [0.0, 13.462, -4.76], [-5.77, 5.77, -3.4], [1.923, 1.923, -3.4], [-1.923, 1.923, -3.4], [-1.923, 5.77, -3.4], [-1.923, 9.616, -3.4], [5.77, 5.77, -3.4], [1.923, 5.77, -3.4], [1.923, 9.616, -3.4], [-5.77, 7.693, -2.04], [1.923, 3.846, -2.04], [-1.923, 3.846, -2.04], [-1.923, 7.693, -2.04], [-1.923, 11.539, -2.04], [5.77, 7.693, -2.04], [1.923, 7.693, -2.04], [1.923, 11.539, -2.04], [3.846, 11.539, -0.68], [-3.846, 7.693, -0.68], [0.0, 0.0, -0.68], [0.0, 3.846, -0.68], [0.0, 7.693, -0.68], [0.0, 11.539, -0.68], [3.846, 3.846, -0.68], [3.846, 7.693, -0.68], [-3.846, 5.77, 0.68], [-3.846, 9.616, 0.68], [0.0, 1.923, 0.68], [0.0, 5.77, 0.68], [0.0, 9.616, 0.68], [0.0, 13.462, 0.68], [3.846, 5.77, 0.68], [3.846, 9.616, 0.68], [-1.923, 1.923, 2.04], [-1.923, 5.77, 2.04], [1.923, 13.462, 2.04], [-5.77, 9.616, 2.04], [1.923, 5.77, 2.04], [1.923, 9.616, 2.04], [-1.923, 9.616, 2.04], [5.77, 5.77, 2.04], [-1.923, 3.846, 3.4], [-1.923, 7.693, 3.4], [-5.77, 7.693, 3.4], [1.923, 3.846, 3.4], [1.923, 7.693, 3.4], [1.923, 11.539, 3.4], [-1.923, 11.539, 3.4], [5.77, 7.693, 3.4], [0.0, 0.0, 4.76], [0.0, 3.846, 4.76], [-3.846, 3.846, 4.76], [-3.846, 7.693, 4.76], [3.846, 3.846, 4.76], [3.846, 7.693, 4.76], [0.0, 7.693, 4.76], [0.0, 11.539, 4.76], [-0.011, 1.939, 6.103], [-0.008, 5.745, 6.148], [-3.832, 5.76, 6.117], [-3.82, 9.623, 6.143], [3.817, 5.755, 6.118], [3.84, 9.632, 6.117], [-0.027, 9.637, 6.135], [0.03, 13.454, 6.091], [1.898, 9.648, 7.451], [1.916, 1.918, 7.44], [5.783, 5.806, 7.397], [1.946, 13.425, 7.464], [-1.927, 1.996, 7.47], [1.917, 5.713, 7.52], [-1.945, 5.673, 7.523], [-1.916, 9.635, 7.566], [1.923, 7.711, 8.753], [-5.808, 7.68, 8.759], [5.83, 7.73, 8.742], [-1.8, 7.582, 8.862], [1.94, 11.53, 8.868], [1.866, 3.765, 8.899], [-1.788, 11.823, 9.008], [-1.978, 3.799, 9.002], [3.887, 7.759, 10.004], [-3.871, 7.807, 10.032], [-0.002, 0.021, 10.143], [-2.317, 9.748, 10.108], [0.121, 7.619, 10.24], [-0.02, 3.672, 10.296], [3.746, 11.221, 10.33], [0.13, 11.754, 10.345], [3.505, 3.56, 10.567], [4.829, 5.524, 10.768], [0.759, 5.692, 11.555], [0.165, 9.644, 11.698], [-0.052, 13.708, 11.765], [3.443, 9.285, 11.736], [0.065, 1.748, 11.841], [2.945, 6.652, 11.919], [-3.682, 6.472, 11.871], [-4.477, 9.238, 11.971], [-2.194, 9.829, 12.488], [-4.298, 4.356, 12.527], [5.529, 9.4, 12.746], [3.049, 4.426, 12.844], [1.182, 11.49, 12.801], [5.475, 5.689, 13.051], [-0.48, 3.88, 12.832], [0.434, 7.54, 12.974], [-6.27, 7.731, 12.972], [-1.691, 6.024, 13.046], [6.654, 7.707, 13.976], [3.598, 6.989, 14.227], [1.634, 2.311, 14.207], [-4.206, 6.894, 14.171], [1.998, 9.486, 14.095], [-1.218, 8.673, 14.285], [-2.464, 3.526, 14.299], [-2.392, 11.31, 14.321], [0.774, 5.27, 14.353], [0.269, 12.92, 14.382], [2.703, 12.181, 15.592], [2.9, 4.468, 15.709], [4.371, 9.126, 15.656], [-0.194, 10.665, 15.772], [-1.787, 6.085, 15.712], [-3.48, 9.078, 15.719], [-6.441, 7.602, 15.698], [1.223, 7.545, 15.746], [-0.336, 2.966, 15.735], [5.747, 5.974, 15.826], [0.455, 5.19, 17.038], [2.104, 9.895, 16.886], [-2.515, 11.296, 17.056], [-4.127, 6.686, 16.925], [6.632, 8.336, 16.879], [2.049, 2.257, 16.96], [3.466, 6.8, 17.01], [-1.122, 8.333, 17.003], [-2.706, 3.867, 16.991], [0.422, 13.076, 17.045], [-0.358, 2.9, 18.432], [1.188, 7.602, 18.453], [-3.432, 9.028, 18.444], [2.658, 12.184, 18.403], [5.794, 6.05, 18.481], [-1.802, 6.03, 18.486], [-0.169, 10.636, 18.441], [2.84, 4.47, 18.476], [-6.405, 7.667, 18.42], [4.377, 9.163, 18.412], [-2.605, 3.737, 19.804], [-1.109, 8.357, 19.844], [2.011, 2.232, 19.834], [0.44, 12.98, 19.798], [3.486, 6.831, 19.831], [0.493, 5.225, 19.838], [2.05, 9.854, 19.803], [-2.59, 11.389, 19.851], [-4.12, 6.761, 19.79], [6.645, 8.313, 19.803], [-1.758, 6.034, 21.214], [-0.319, 10.618, 21.173], [2.816, 4.568, 21.223], [-6.377, 7.573, 21.151], [4.351, 9.056, 21.176], [-0.303, 2.947, 21.17], [1.115, 7.536, 21.204], [-3.408, 9.116, 21.212], [2.829, 12.172, 21.116], [5.75, 6.041, 21.202], [-2.599, 3.636, 22.667], [-1.095, 8.384, 22.806], [2.036, 2.259, 22.656], [0.446, 12.951, 22.515], [3.453, 6.861, 22.703], [-4.09, 6.752, 22.604], [-2.596, 11.403, 22.66], [0.456, 5.144, 22.739], [6.701, 8.328, 22.622], [2.006, 9.917, 22.583]]}}, {"contact_face": "(110)", "contact_strains_percent": [2.1, 0.2], "area_angstrom2": 118.4, "formula": "Pt74Si142Ta30", "electron_barrier_eV": 0.61, "hole_barrier_eV": 0.51, "interface_energy_J_per_m2": 0.35, "k_mesh": [4, 4, 1], "largest_force_eV_per_angstrom": 0.08, "relaxation_settled": true, "thickest_mixed_layer_angstrom": 2.0, "contact_atoms": 104, "contact_atoms_over_3.6_angstrom_from_the_semiconductors": 51, "structure_from_the_learned_potential": {"lattice_angstrom": [[7.693, 7.693, 0.0], [-7.693, 7.693, 0.0], [-2.764, 4.16, 37.889]], "species": ["Ta", "Ta", "Ta", "Ta", "Ta", "Pt", "Pt", "Pt", "Pt", "Pt", "Pt", "Pt", "Pt", "Pt", "Pt", "Ta", "Ta", "Ta", "Ta", "Ta", "Pt", "Si", "Si", "Pt", "Pt", "Pt", "Pt", "Si", "Pt", "Pt", "Si", "Si", "Si", "Si", "Pt", "Pt", "Si", "Pt", "Pt", "Pt", "Si", "Si", "Si", "Si", "Si", "Si", "Si", "Si", "Si", "Si", "Si", "Si", "Si", "Si", "Si", "Si", "Si", "Si", "Si", "Si", "Si", "Si", "Si", "Si", "Si", "Si", "Si", "Si", "Si", "Si", "Si", "Si", "Si", "Si", "Si", "Si", "Si", "Si", "Si", "Si", "Si", "Si", "Si", "Si", "Si", "Si", "Si", "Si", "Si", "Si", "Si", "Si", "Si", "Si", "Si", "Si", "Si", "Si", "Si", "Si", "Si", "Si", "Si", "Si", "Si", "Si", "Si", "Si", "Si", "Si", "Si", "Si", "Si", "Si", "Si", "Si", "Si", "Si", "Si", "Si", "Si", "Si", "Si", "Si", "Si", "Si", "Si", "Si", "Si", "Si", "Si", "Si", "Si", "Si", "Si", "Si", "Si", "Si", "Si", "Si", "Si", "Si", "Si", "Si", "Si", "Si", "Si", "Si", "Si", "Si", "Si", "Si", "Si", "Si", "Si", "Si", "Si", "Si", "Si", "Si", "Si", "Si", "Si", "Si", "Si", "Si", "Si", "Si", "Pt", "Pt", "Pt", "Pt", "Si", "Si", "Si", "Si", "Pt", "Pt", "Pt", "Pt", "Pt", "Si", "Pt", "Pt", "Pt", "Si", "Ta", "Ta", "Ta", "Ta", "Ta", "Pt", "Pt", "Pt", "Pt", "Pt", "Pt", "Pt", "Pt", "Pt", "Pt", "Ta", "Ta", "Ta", "Ta", "Ta", "Pt", "Pt", "Pt", "Pt", "Pt", "Pt", "Pt", "Pt", "Pt", "Pt", "Ta", "Ta", "Ta", "Ta", "Ta", "Pt", "Pt", "Pt", "Pt", "Pt", "Pt", "Pt", "Pt", "Pt", "Pt", "Ta", "Ta", "Ta", "Ta", "Ta", "Pt", "Pt", "Pt", "Pt", "Pt", "Pt", "Pt", "Pt", "Pt", "Pt"], "cartesian_positions_angstrom": [[1.053, 10.428, -16.045], [4.091, 4.302, -15.988], [-0.579, 5.878, -15.862], [-5.205, 7.351, -15.925], [5.603, 8.963, -15.993], [-3.274, 9.339, -15.28], [-0.195, 3.225, -15.249], [5.873, 6.312, -15.166], [2.884, 12.46, -15.134], [1.174, 7.814, -14.825], [-1.184, 11.304, -14.765], [1.914, 5.139, -14.706], [3.29, 9.618, -14.699], [0.252, 0.58, -14.595], [-2.8, 6.565, -14.354], [-1.11, 8.699, -13.914], [3.619, 7.042, -13.79], [2.179, 2.401, -14.016], [-2.423, 3.907, -13.925], [0.47, 13.215, -13.779], [-5.194, 7.528, -13.154], [6.303, 7.407, -13.05], [2.553, 11.287, -13.086], [-0.596, 6.137, -12.71], [0.385, 10.524, -12.51], [4.874, 9.151, -12.571], [3.388, 4.585, -12.409], [1.262, 8.085, -12.342], [-0.208, 2.445, -12.506], [-3.395, 9.603, -12.375], [-1.934, 11.48, -12.571], [1.023, 4.443, -12.64], [-3.011, 7.252, -12.006], [0.601, 15.096, -11.65], [4.141, 11.476, -11.347], [1.787, 13.022, -11.332], [-1.25, 4.205, -11.289], [3.156, 7.181, -11.176], [-0.916, 8.427, -11.116], [5.774, 5.8, -11.268], [-0.265, 6.206, -10.206], [3.922, 9.278, -10.284], [0.042, 1.608, -10.294], [-3.721, 5.85, -10.223], [0.185, 10.267, -10.049], [-3.888, 10.243, -10.161], [3.769, 4.987, -10.028], [-0.095, 12.612, -9.97], [1.807, 5.97, -9.047], [-1.941, 9.514, -8.974], [1.889, 2.023, -8.915], [2.089, 9.734, -8.84], [5.814, 9.449, -8.896], [-5.773, 5.79, -8.836], [-1.979, 5.786, -8.674], [-2.004, 13.368, -8.752], [1.862, 3.97, -7.571], [1.912, 7.773, -7.526], [-1.886, 3.744, -7.525], [-5.795, 7.769, -7.55], [2.042, 11.597, -7.437], [-1.973, 7.732, -7.412], [-1.873, 11.408, -7.47], [5.765, 7.626, -7.446], [0.008, -0.006, -6.123], [0.003, 3.85, -6.129], [3.931, 11.535, -6.095], [-3.904, 7.705, -6.112], [-3.869, 11.537, -6.168], [3.82, 7.686, -6.125], [0.001, 7.711, -6.125], [0.056, 11.531, -6.123], [0.0, 1.923, -4.76], [0.0, 5.77, -4.76], [-3.846, 5.77, -4.76], [-3.846, 9.616, -4.76], [3.846, 5.77, -4.76], [3.846, 9.616, -4.76], [0.0, 9.616, -4.76], [0.0, 13.462, -4.76], [-5.77, 5.77, -3.4], [1.923, 1.923, -3.4], [-1.923, 1.923, -3.4], [-1.923, 5.77, -3.4], [-1.923, 9.616, -3.4], [5.77, 5.77, -3.4], [1.923, 5.77, -3.4], [1.923, 9.616, -3.4], [-5.77, 7.693, -2.04], [1.923, 3.846, -2.04], [-1.923, 3.846, -2.04], [-1.923, 7.693, -2.04], [-1.923, 11.539, -2.04], [5.77, 7.693, -2.04], [1.923, 7.693, -2.04], [1.923, 11.539, -2.04], [3.846, 11.539, -0.68], [-3.846, 7.693, -0.68], [0.0, 0.0, -0.68], [0.0, 3.846, -0.68], [0.0, 7.693, -0.68], [0.0, 11.539, -0.68], [3.846, 3.846, -0.68], [3.846, 7.693, -0.68], [-3.846, 5.77, 0.68], [-3.846, 9.616, 0.68], [0.0, 1.923, 0.68], [0.0, 5.77, 0.68], [0.0, 9.616, 0.68], [0.0, 13.462, 0.68], [3.846, 5.77, 0.68], [3.846, 9.616, 0.68], [-1.923, 1.923, 2.04], [-1.923, 5.77, 2.04], [1.923, 13.462, 2.04], [-5.77, 9.616, 2.04], [1.923, 5.77, 2.04], [1.923, 9.616, 2.04], [-1.923, 9.616, 2.04], [5.77, 5.77, 2.04], [-1.923, 3.846, 3.4], [-1.923, 7.693, 3.4], [-5.77, 7.693, 3.4], [1.923, 3.846, 3.4], [1.923, 7.693, 3.4], [1.923, 11.539, 3.4], [-1.923, 11.539, 3.4], [5.77, 7.693, 3.4], [0.0, 0.0, 4.76], [0.0, 3.846, 4.76], [-3.846, 3.846, 4.76], [-3.846, 7.693, 4.76], [3.846, 3.846, 4.76], [3.846, 7.693, 4.76], [0.0, 7.693, 4.76], [0.0, 11.539, 4.76], [0.066, 1.916, 6.098], [0.041, 5.766, 6.111], [-3.863, 5.758, 6.1], [-3.856, 9.642, 6.18], [3.848, 5.772, 6.146], [3.844, 9.62, 6.14], [-0.044, 9.633, 6.125], [-0.04, 13.439, 6.113], [-1.904, 5.684, 7.397], [-5.809, 5.812, 7.441], [1.868, 9.74, 7.48], [1.935, 5.845, 7.535], [5.855, 9.53, 7.428], [-1.93, 9.601, 7.57], [1.905, 2.013, 7.583], [-1.933, 13.345, 7.538], [-2.116, 7.548, 8.75], [-5.877, 7.703, 8.819], [1.722, 7.834, 8.808], [1.955, 11.684, 8.928], [5.843, 7.608, 8.807], [-1.687, 3.76, 8.72], [2.016, 3.99, 8.972], [-1.873, 11.479, 9.056], [-4.03, 7.133, 10.104], [3.742, 8.386, 9.96], [-3.636, 3.048, 9.716], [-0.417, 7.684, 10.298], [-3.844, 11.294, 10.451], [0.132, 11.934, 10.435], [-7.654, 7.674, 10.395], [0.726, 4.333, 10.921], [5.328, 7.063, 11.109], [-1.524, 3.678, 11.102], [1.742, 8.292, 11.292], [-4.262, 4.943, 11.089], [-3.658, 8.981, 11.442], [-0.021, 1.83, 11.834], [3.249, 10.187, 12.058], [-1.376, 11.124, 12.206], [0.453, 13.7, 11.989], [2.126, 2.926, 12.287], [-0.087, 6.239, 12.172], [-1.304, 8.8, 12.285], [4.338, 4.73, 12.526], [3.31, 6.905, 12.523], [0.998, 10.978, 12.647], [5.385, 9.462, 13.026], [-5.243, 7.884, 13.032], [-2.342, 5.506, 12.6], [-4.886, 5.295, 13.667], [6.083, 6.852, 13.655], [-0.145, 3.846, 13.714], [1.251, 8.372, 13.867], [-3.319, 9.951, 13.907], [0.11, 1.178, 14.237], [1.787, 5.704, 14.138], [3.067, 10.372, 14.456], [-2.826, 7.242, 14.194], [-1.331, 11.944, 14.432], [3.747, 7.672, 14.816], [0.667, 13.868, 14.898], [-0.982, 9.172, 15.085], [-2.488, 4.518, 14.87], [2.071, 3.09, 15.158], [-0.578, 6.471, 15.642], [5.545, 9.6, 15.766], [4.053, 4.981, 15.711], [-5.2, 8.073, 15.716], [0.906, 11.15, 15.822], [5.907, 6.902, 16.335], [-0.343, 3.846, 16.46], [-4.837, 5.38, 16.359], [1.294, 8.47, 16.494], [-3.371, 10.037, 16.567], [3.281, 10.376, 17.203], [-2.85, 7.289, 17.016], [0.193, 1.113, 17.082], [-1.352, 11.926, 17.223], [1.783, 5.719, 16.96], [3.651, 7.677, 17.732], [-2.547, 4.627, 17.812], [0.576, 13.841, 17.748], [-1.021, 9.22, 17.837], [2.023, 3.07, 17.878], [5.521, 9.65, 18.538], [-0.577, 6.536, 18.296], [-5.237, 8.081, 18.416], [0.896, 11.148, 18.522], [3.947, 4.977, 18.42], [1.285, 8.428, 19.3], [-4.812, 5.373, 19.208], [5.995, 6.894, 19.151], [-3.405, 10.003, 19.391], [-0.202, 3.89, 19.274], [3.189, 10.364, 19.9], [-2.921, 7.309, 19.814], [0.156, 1.161, 19.848], [-1.413, 11.899, 19.892], [1.714, 5.769, 19.806], [3.644, 7.684, 20.369], [-2.613, 4.541, 20.535], [0.534, 13.844, 20.447], [-1.078, 9.224, 20.502], [1.964, 3.138, 20.734], [0.8, 11.193, 21.426], [-5.206, 8.096, 21.252], [5.517, 9.561, 21.414], [4.091, 4.992, 21.267], [-0.608, 6.462, 21.181]]}, "structure_relaxed_in_r2scan": {"lattice_angstrom": [[7.693, 7.693, 0.0], [-7.693, 7.693, 0.0], [-2.752, 4.096, 37.847]], "species": ["Ta", "Ta", "Ta", "Ta", "Ta", "Pt", "Pt", "Pt", "Pt", "Pt", "Pt", "Pt", "Pt", "Pt", "Pt", "Ta", "Ta", "Ta", "Ta", "Ta", "Pt", "Si", "Si", "Pt", "Pt", "Pt", "Pt", "Si", "Pt", "Pt", "Si", "Si", "Si", "Si", "Pt", "Pt", "Si", "Pt", "Pt", "Pt", "Si", "Si", "Si", "Si", "Si", "Si", "Si", "Si", "Si", "Si", "Si", "Si", "Si", "Si", "Si", "Si", "Si", "Si", "Si", "Si", "Si", "Si", "Si", "Si", "Si", "Si", "Si", "Si", "Si", "Si", "Si", "Si", "Si", "Si", "Si", "Si", "Si", "Si", "Si", "Si", "Si", "Si", "Si", "Si", "Si", "Si", "Si", "Si", "Si", "Si", "Si", "Si", "Si", "Si", "Si", "Si", "Si", "Si", "Si", "Si", "Si", "Si", "Si", "Si", "Si", "Si", "Si", "Si", "Si", "Si", "Si", "Si", "Si", "Si", "Si", "Si", "Si", "Si", "Si", "Si", "Si", "Si", "Si", "Si", "Si", "Si", "Si", "Si", "Si", "Si", "Si", "Si", "Si", "Si", "Si", "Si", "Si", "Si", "Si", "Si", "Si", "Si", "Si", "Si", "Si", "Si", "Si", "Si", "Si", "Si", "Si", "Si", "Si", "Si", "Si", "Si", "Si", "Si", "Si", "Si", "Si", "Si", "Si", "Si", "Si", "Si", "Si", "Si", "Pt", "Pt", "Pt", "Pt", "Si", "Si", "Si", "Si", "Pt", "Pt", "Pt", "Pt", "Pt", "Si", "Pt", "Pt", "Pt", "Si", "Ta", "Ta", "Ta", "Ta", "Ta", "Pt", "Pt", "Pt", "Pt", "Pt", "Pt", "Pt", "Pt", "Pt", "Pt", "Ta", "Ta", "Ta", "Ta", "Ta", "Pt", "Pt", "Pt", "Pt", "Pt", "Pt", "Pt", "Pt", "Pt", "Pt", "Ta", "Ta", "Ta", "Ta", "Ta", "Pt", "Pt", "Pt", "Pt", "Pt", "Pt", "Pt", "Pt", "Pt", "Pt", "Ta", "Ta", "Ta", "Ta", "Ta", "Pt", "Pt", "Pt", "Pt", "Pt", "Pt", "Pt", "Pt", "Pt", "Pt"], "cartesian_positions_angstrom": [[1.089, 10.485, -16.004], [4.161, 4.303, -16.04], [-0.516, 5.874, -15.922], [-5.158, 7.371, -15.954], [5.633, 8.97, -15.945], [-3.201, 9.333, -15.266], [-0.156, 3.232, -15.212], [5.94, 6.249, -15.204], [2.973, 12.484, -15.091], [1.284, 7.795, -14.89], [-1.2, 11.223, -14.713], [2.007, 5.125, -14.748], [3.315, 9.627, -14.643], [0.276, 0.566, -14.607], [-2.69, 6.569, -14.416], [-0.996, 8.614, -13.886], [3.696, 6.99, -13.797], [2.255, 2.342, -13.968], [-2.327, 3.924, -13.835], [0.482, 13.198, -13.756], [-5.106, 7.453, -13.231], [6.32, 7.354, -13.058], [2.604, 11.342, -13.064], [-0.58, 6.11, -12.608], [0.486, 10.471, -12.519], [4.922, 9.14, -12.568], [3.338, 4.54, -12.382], [1.281, 8.008, -12.348], [-0.151, 2.364, -12.49], [-3.325, 9.591, -12.38], [-1.832, 11.435, -12.496], [0.993, 4.395, -12.778], [-2.954, 7.248, -12.042], [0.699, 15.204, -11.77], [4.157, 11.466, -11.289], [1.817, 13.065, -11.344], [-1.186, 4.094, -11.209], [3.221, 7.153, -11.228], [-0.865, 8.445, -11.08], [5.751, 5.746, -11.288], [-0.243, 6.174, -10.162], [3.929, 9.247, -10.3], [0.047, 1.594, -10.261], [-3.707, 5.876, -10.23], [0.225, 10.286, -10.058], [-3.903, 10.249, -10.162], [3.724, 5.008, -10.027], [-0.074, 12.619, -9.982], [1.789, 5.89, -8.966], [-1.962, 9.526, -8.966], [1.89, 2.017, -8.906], [2.108, 9.72, -8.834], [5.811, 9.458, -8.897], [-5.767, 5.788, -8.846], [-1.986, 5.789, -8.664], [-1.994, 13.357, -8.772], [1.865, 3.938, -7.526], [1.905, 7.753, -7.522], [-1.892, 3.745, -7.511], [-5.786, 7.759, -7.55], [2.048, 11.592, -7.438], [-1.989, 7.739, -7.406], [-1.86, 11.407, -7.471], [5.76, 7.621, -7.452], [0.011, -0.005, -6.131], [-0.004, 3.842, -6.115], [3.928, 11.536, -6.088], [-3.908, 7.704, -6.103], [-3.857, 11.531, -6.163], [3.815, 7.686, -6.127], [-0.01, 7.717, -6.126], [0.065, 11.531, -6.124], [0.0, 1.923, -4.76], [0.0, 5.77, -4.76], [-3.846, 5.77, -4.76], [-3.846, 9.616, -4.76], [3.846, 5.77, -4.76], [3.846, 9.616, -4.76], [0.0, 9.616, -4.76], [0.0, 13.462, -4.76], [-5.77, 5.77, -3.4], [1.923, 1.923, -3.4], [-1.923, 1.923, -3.4], [-1.923, 5.77, -3.4], [-1.923, 9.616, -3.4], [5.77, 5.77, -3.4], [1.923, 5.77, -3.4], [1.923, 9.616, -3.4], [-5.77, 7.693, -2.04], [1.923, 3.846, -2.04], [-1.923, 3.846, -2.04], [-1.923, 7.693, -2.04], [-1.923, 11.539, -2.04], [5.77, 7.693, -2.04], [1.923, 7.693, -2.04], [1.923, 11.539, -2.04], [3.846, 11.539, -0.68], [-3.846, 7.693, -0.68], [0.0, 0.0, -0.68], [0.0, 3.846, -0.68], [0.0, 7.693, -0.68], [0.0, 11.539, -0.68], [3.846, 3.846, -0.68], [3.846, 7.693, -0.68], [-3.846, 5.77, 0.68], [-3.846, 9.616, 0.68], [0.0, 1.923, 0.68], [0.0, 5.77, 0.68], [0.0, 9.616, 0.68], [0.0, 13.462, 0.68], [3.846, 5.77, 0.68], [3.846, 9.616, 0.68], [-1.923, 1.923, 2.04], [-1.923, 5.77, 2.04], [1.923, 13.462, 2.04], [-5.77, 9.616, 2.04], [1.923, 5.77, 2.04], [1.923, 9.616, 2.04], [-1.923, 9.616, 2.04], [5.77, 5.77, 2.04], [-1.923, 3.846, 3.4], [-1.923, 7.693, 3.4], [-5.77, 7.693, 3.4], [1.923, 3.846, 3.4], [1.923, 7.693, 3.4], [1.923, 11.539, 3.4], [-1.923, 11.539, 3.4], [5.77, 7.693, 3.4], [0.0, 0.0, 4.76], [0.0, 3.846, 4.76], [-3.846, 3.846, 4.76], [-3.846, 7.693, 4.76], [3.846, 3.846, 4.76], [3.846, 7.693, 4.76], [0.0, 7.693, 4.76], [0.0, 11.539, 4.76], [0.059, 1.912, 6.1], [0.04, 5.769, 6.101], [-3.862, 5.763, 6.1], [-3.868, 9.64, 6.183], [3.849, 5.772, 6.143], [3.852, 9.621, 6.133], [-0.039, 9.636, 6.12], [-0.045, 13.438, 6.11], [-1.899, 5.697, 7.395], [-5.815, 5.834, 7.43], [1.883, 9.744, 7.467], [1.929, 5.856, 7.518], [5.845, 9.532, 7.433], [-1.925, 9.6, 7.56], [1.892, 2.012, 7.594], [-1.933, 13.348, 7.547], [-2.107, 7.552, 8.763], [-5.884, 7.703, 8.843], [1.685, 7.839, 8.783], [1.964, 11.705, 8.897], [5.85, 7.615, 8.82], [-1.652, 3.772, 8.699], [2.003, 4.002, 8.953], [-1.851, 11.466, 9.056], [-4.024, 7.113, 10.11], [3.722, 8.412, 9.878], [-3.63, 3.047, 9.649], [-0.392, 7.686, 10.285], [-3.85, 11.281, 10.392], [0.158, 11.943, 10.404], [-7.689, 7.634, 10.382], [0.661, 4.316, 10.875], [5.231, 7.08, 11.117], [-1.59, 3.649, 11.076], [1.761, 8.256, 11.255], [-4.232, 4.918, 11.079], [-3.664, 8.999, 11.376], [-0.065, 1.804, 11.793], [3.246, 10.138, 12.001], [-1.35, 11.157, 12.243], [0.429, 13.687, 12.014], [2.072, 2.905, 12.208], [-0.084, 6.227, 12.156], [-1.257, 8.837, 12.253], [4.306, 4.681, 12.483], [3.212, 6.807, 12.588], [1.023, 11.007, 12.577], [5.364, 9.438, 12.992], [-5.249, 7.884, 13.054], [-2.304, 5.483, 12.622], [-4.876, 5.317, 13.643], [6.035, 6.855, 13.642], [-0.146, 3.829, 13.665], [1.238, 8.398, 13.799], [-3.33, 9.928, 13.791], [0.074, 1.163, 14.217], [1.654, 5.718, 14.278], [3.06, 10.371, 14.397], [-2.809, 7.243, 14.218], [-1.35, 11.98, 14.446], [3.721, 7.684, 14.828], [0.647, 13.869, 14.888], [-0.948, 9.166, 15.008], [-2.511, 4.508, 14.867], [2.087, 3.038, 15.052], [-0.594, 6.496, 15.69], [5.576, 9.587, 15.723], [4.022, 4.964, 15.708], [-5.177, 8.049, 15.7], [0.916, 11.152, 15.783], [5.895, 6.861, 16.353], [-0.278, 3.864, 16.376], [-4.842, 5.36, 16.37], [1.326, 8.487, 16.437], [-3.311, 9.988, 16.442], [3.324, 10.34, 17.114], [-2.879, 7.254, 17.073], [0.204, 1.101, 17.05], [-1.359, 11.864, 17.2], [1.762, 5.75, 17.065], [3.666, 7.657, 17.738], [-2.512, 4.579, 17.788], [0.579, 13.82, 17.751], [-0.984, 9.186, 17.788], [2.097, 3.033, 17.804], [5.557, 9.586, 18.5], [-0.585, 6.496, 18.379], [-5.246, 8.049, 18.454], [0.973, 11.141, 18.449], [3.987, 4.946, 18.426], [1.36, 8.401, 19.205], [-4.784, 5.375, 19.212], [6.011, 6.872, 19.146], [-3.329, 9.95, 19.27], [-0.132, 3.795, 19.162], [3.252, 10.363, 19.839], [-2.886, 7.266, 19.808], [0.197, 1.12, 19.826], [-1.351, 11.873, 19.86], [1.739, 5.712, 19.801], [3.688, 7.662, 20.395], [-2.525, 4.53, 20.488], [0.552, 13.797, 20.468], [-0.994, 9.188, 20.43], [2.068, 3.081, 20.661], [0.866, 11.132, 21.351], [-5.178, 8.032, 21.269], [5.614, 9.54, 21.354], [4.165, 4.987, 21.244], [-0.565, 6.451, 21.222]]}}], "notes_on_the_results": {"notes": ["in all of its cells the two crystals have mixed, so the interface isn't abrupt: the barrier there is that of the mixed layer found, and not of the contact's own crystal and face, and the interface energy includes the heat of that reaction, as far as this thin cell and short search let it go", "the search could add or remove atoms at the chemical potentials given, as if from a reservoir, and the interface energy includes what that gained; had the two crystals been their only source, with pure elements left over, the same cells would give 1.03 J/m², or less if those elements reacted in turn"]}, "run_times": ["structure search with the learned potential PET-MAD, 2 runs (246 to 258 atoms): 1,013 to 1,347 s each on 16 vCPUs (AMD EPYC).", "r²SCAN relaxation in our DFT code, 2 runs (246 to 258 atoms): 400 to 1,025 s each on 60 vCPUs (AMD EPYC).", "r²SCAN single point in our DFT code (258 atoms): 1,531 s on 60 vCPUs (AMD EPYC).", "r²SCAN single point in our DFT code (246 atoms): 339 s on 60 vCPUs (AMD EPYC)."]}